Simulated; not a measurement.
{"formula": "Ni3Pt4Zn", "space_group": "I4/mmm", "property": "optical response and colour of a metal", "method": {"name": "r²SCAN", "program": "dft", "known_error": "In our tests on 21 metals, its reflectance near 633 nm missed the measured one by 4 percentage points in the median, but by 19 to 28 in copper, TiN and AuAl₂, and in an earlier test by 38 in VN."}, "notes": ["The spectrum is that of independent particles, without local fields or spin–orbit coupling. The free electrons' damping isn't calculated, but taken as 0.1 eV. The transitions between bands are smeared by 0.1 eV, and their lifetimes, which would smooth peaks and dips, are left out.", "A reflectance is a flat surface's at normal incidence, and the colour is that of its mirror reflection in daylight. They and ε are means over polarisations. The film is free-standing and has that mean ε, and the sunlight is AM1.5G. The sphere is far smaller than the wavelength, and a value for a range is a mean over photon energy.", "These are the figures of the magnetic order that is given, and can change much with that order. The plasma energy and colour can be far off if the moments are false.", "The lowest plasmon is taken as the first energy at which ε₁ rises through zero with an ε₂ under 2, or under 5 if that zero is sharp.", "The remaining notes are on the crystal's structure and ground state.", "r²SCAN can give a metal moments that are too large, or that the real one lacks, and can choose the wrong order."], "structure": {"cell": {"a": 3.871, "c": 14.291}, "sites": [["Ni", "2a", 0, 0, 0], ["Ni", "4e", 0, 0, 0.2496], ["Pt", "8g", 0, 0.5, 0.127], ["Zn", "2b", 0, 0, 0.5]], "relaxed_in": "r²SCAN", "starting_structure": "a calculated one from the Alexandria database"}, "values": {"unscreened_plasma_energy_of_free_electrons_eV": 5.24, "least_unscreened_plasma_energy_over_polarisations_eV": 4.69, "polarisation_of_plasmon_and_onset": "across c", "lowest_plasmon_eV": null, "interband_onset_eV": null, "reflectance_percent": {"450 nm": 63, "550 nm": 63, "633 nm": 65, "650 nm": 66}, "permittivity_at_633_nm": {"ε1": -10, "ε2": 23}, "interband_ε2": {"0.5 eV": 112, "0.75 eV": 72, "1 eV": 50, "1.25 eV": 35, "1.5 eV": 28, "2 eV": 22, "3 eV": 13, "5 eV": 5.5}, "plasmonic_quality_−ε1/ε2_at_633_nm": 0.45, "colour_CIELAB": {"L*": 84, "a*": 1, "b*": 1, "C*": 1}, "sunlight_absorbed_by_an_opaque_piece_percent": 30, "daylight_through_a_10_nm_film_percent": 20, "width_of_hyperbolic_range_eV": 0.0, "absorption_of_a_small_sphere_in_water_um2_per_um3": {"400 to 700 nm": 14, "700 to 1350 nm": 3.6}, "mean_interband_ε2_from_800_to_2500_nm": 54}, "ground_state": {"method": "r²SCAN", "program": "dft", "energy_above_hull_meV_per_atom": 8, "magnetic_order": "ferromagnetic"}, "notes_on_the_results": {"notes": ["The free electrons' plasma energy is 5.24 eV (5.5 across c and 4.7 along c). The plasmon is given for light polarised across c, where the crystal conducts best. That polarisation's ε₁ first rises through zero at 7.15 eV, but with an ε₂ of 4.1 that is too damped to count as a plasmon. With such a loss a zero counts only if its width is under a fifth of its energy, and this one's width is more than that energy. That polarisation has no plasmon up to 24 eV.", "For light polarised across c, the ε₂ of the transitions between bands is already over 1 at 0.3 eV, the lowest energy that is looked at, so no onset is given.", "The absorption of a small sphere of it in water has no strong, clear peak between 0.5 and 5 eV, but rises to 89 μm² per μm³ by 5 eV. The sphere's plasmon needs ε₁ near −3.5 and a small ε₂.", "From 5.98 eV to 7.15 eV, ε₁ is negative for one polarisation and positive for another. But to count as hyperbolic it has to be larger in size than ε₂ in both, and no such range is 0.05 eV wide. Within that stretch it comes nearest at 6.72 eV, where ε is −0.70 + 4.5i across c and 0.73 + 4.5i along c."]}, "run_times": {"this_property": ["r²SCAN single point with independent-particle optics (8 atoms, 800 k-points, 69 empty bands, spin-polarised): 44 min on 4 vCPUs (AMD EPYC)."]}}